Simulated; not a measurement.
{"formula": "Cd2Sn2SbAs3", "space_group": "C2", "property": "relaxed structure and formation energy", "method": {"name": "r²SCAN+rVV10", "program": "dft", "known_error": "On compounds with a large volume per atom in our tests, it missed measured formation enthalpies by 0.06 eV per atom and volumes by 1.7% on average. Its competing phases and elements may have used any of our builds. Put on one zero, their energies agreed within 0.13 meV per atom in nine of ten, but about one magnetic run in fifty ended in another state."}, "notes": ["A learned potential took the relaxation's first steps, and DFT finished it. No distortion of lower symmetry was looked for, except any that an order of spins or orbitals brings, so the crystal may be unstable against one.", "The values with spin–orbit coupling rest on a further run, with no atom moved. All the others leave it out.", "The hull is built from a list of measured and predicted phases of these elements, in the same method. Most of those were relaxed by a learned potential and then loosely by DFT, which in a few left the potential's cell as it was.", "A label such as As1 counts that element's sites, in the structure's order.", "Our list of phases has no other structure of this formula, so none was compared."], "caution": "Some of these results are doubtful; see the notes after them.", "values": {"formation_energy_eV_per_atom": -0.138, "energy_above_hull_meV_per_atom": 11, "cohesive_energy_eV_per_atom": 2.83, "band_gap_eV": 0.0, "states_at_fermi_level_per_eV_per_atom": 0.002, "unenhanced_sommerfeld_coefficient_mJ_per_K2_per_mol_of_atoms": 0.005, "density_g_per_cm3": 5.69, "volume_Å3_per_atom": 29.48, "magnetic_order": "none", "formation_energy_with_spin_orbit_eV_per_atom": -0.137, "band_gap_with_spin_orbit_eV": 0.0, "states_at_fermi_level_with_spin_orbit_per_eV_per_atom": 0.002, "dimensions_of_bonding": 3, "is_polar": true, "nearest_neighbours_Å": {"Sn–As": 2.62, "Cd–As": 2.64, "Sn–Sb": 2.79}, "neighbours": {"Cd": "3 As (1 at 2.64 and 2 at 2.66 Å) and 1 Sb at 2.79 Å [CdAs₃Sb tetrahedron, angles 105 to 114°]", "Sn": "3 As (1 at 2.62, 1 at 2.63 and 1 at 2.64 Å) and 1 Sb at 2.79 Å [SnAs₃Sb tetrahedron]", "Sb": "2 Sn at 2.79 Å and 2 Cd at 2.79 Å", "As1": "2 Sn at 2.62 Å and 2 Cd at 2.64 Å", "As2": "2 Sn at 2.63 and 2.64 Å and 2 Cd at 2.66 Å"}, "lowest_mixture_of_other_formulas": [{"formula": "CdSnAs2", "space_group": "I-42d", "share_of_atoms": 0.75, "formation_energy_eV_per_atom": -0.181, "structure_is_from": "the Materials Project"}, {"formula": "CdSnSb2", "space_group": "I-42d", "share_of_atoms": 0.25, "formation_energy_eV_per_atom": -0.053, "structure_is_from": "the Materials Project"}], "energy_above_that_mixture_meV_per_atom": 11}, "structure": {"cell": {"a": 13.642, "b": 6.202, "c": 6.239, "beta": 116.67}, "sites": [["Cd", "4c", 0.1316, 0, 0.8689], ["Sn", "4c", 0.1278, 0.4765, 0.3875], ["Sb", "2a", 0, 0.7406, 0], ["As", "2b", 0, 0.2362, 0.5], ["As", "4c", 0.2498, 0.7349, 0.7432]], "relaxed_in": "r²SCAN+rVV10", "before_relaxation": {"source": "a calculated one from the Open Quantum Materials Database", "space_group": "C2", "cell": {"a": 13.801, "b": 6.301, "c": 6.31, "beta": 116.63}, "sites": [["Cd", "4c", 0.1299, 0, 0.8687], ["Sn", "4c", 0.1287, 0.4771, 0.3897], ["Sb", "2a", 0, 0.7387, 0], ["As", "2b", 0, 0.2357, 0.5], ["As", "4c", 0.2498, 0.7365, 0.7464]]}}, "notes_on_the_results": {"notes": ["The states at the Fermi level are averaged over about 0.1 eV. The mesh of k-points doesn't resolve so few, so they and the Sommerfeld coefficient are only rough.", "Through its 3 As, Cd shares corners with 3 Cd (Cd–As–Cd 106 to 113°) and 6 Sn. Through its 3 As, Sn shares corners with 6 Cd and 3 Sn (Sn–As–Sn 109 to 111°). That count leaves out Sb.", "The formation energy is relative to hcp Cd, grey Sn, rhombohedral Sb and grey As.", "No moments survive from a start with parallel spins.", "Any gap is under 0.05 eV, as the valence and conduction bands touch or nearly do. They are at most 0.01 eV apart.", "With spin–orbit coupling any gap is at most 0.03 eV.", "Its bands, in r²SCAN+rVV10, touch or overlap only slightly, and that functional can close a real gap."]}, "run_times": {"relaxation_and_ground_state": ["The learned potential PET-MAD, first guess at the structure, which DFT may not use (8 atoms): 14 s on 4 vCPUs (Intel Xeon).", "r²SCAN+rVV10 single point, 4 runs (8 atoms): from 10 s (128 k-points, light settings) to 28 s (128 k-points, spin-polarised, light settings) on 4 vCPUs, summing to 81 s.", "r²SCAN+rVV10 relaxation (8 atoms, 180 k-points, 6 steps): 4 s on one H100 GPU.", "r²SCAN+rVV10 single point with band energies (8 atoms, 200 k-points, bands at 262 k-points): 4 s on one H100 GPU.", "r²SCAN+rVV10 single point with band energies, 3 runs (8 atoms, 200 k-points): from 17 s (bands at 7 k-points) to 19 s (bands at 15 k-points) on 4 vCPUs, summing to 55 s.", "r²SCAN+rVV10 single point with density of states (8 atoms, 75 k-points, 600-point k-mesh for the density of states): 24 s on 16 vCPUs (Intel Xeon).", "r²SCAN+rVV10+SOC single point with density of states (8 atoms, 75 k-points, 600-point k-mesh for the density of states): 11 s on one H100 GPU.", "r²SCAN+rVV10+SOC single point with band energies (8 atoms, 75 k-points, bands at 12 k-points): 60 s on 4 vCPUs (Intel Xeon Platinum 8488C).", "Together these used 20 vCPU-minutes and 20 s of an H100."]}}